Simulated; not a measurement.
{"formula": "K3LiTe2", "space_group": "Ibam", "property": "orbital make-up of the electronic states", "method": {"name": "r²SCAN+rVV10, with Löwdin's projections of the states", "program": "our DFT code", "known_error": "In our tests on 61 crystals, our DFT code and VASP agreed within 0.05 eV on a centre and 1 point on a share nine times in ten, but another choice of orbitals often changes a share by 10 to 60% of itself, and typically moves a centre by 0.1 eV, or by 0.3 for an early metal's d and 0.7 for a metal's p."}, "notes": ["Our DFT code projects the states on free atoms' orbitals, made orthogonal by Löwdin's method, and our own script averages over energy, so counts and shares are approximate.", "A shell's centre is the mean energy of the middle 80% of its filled states, over all its element's atoms, and its marks are the means around their 10% and 90% points. Its count includes its share of the bonds, so a formally empty shell has one too.", "Energies are from the valence-band top, and states are counted down to −17 eV. A shell may have gaps between its marks, so its centre is a mean and needn't be a level. Weight in a distant band can pull a mark far out, and the centre too.", "The shares of the highest filled and the lowest empty state are means over any states that are degenerate with them. Those within 0.3 eV can differ, since a flatter band nearby can outweigh that state.", "These states are calculated without spin–orbit coupling, which would split Te 5p.", "The remaining notes are on the crystal's structure and ground state.", "The gap in r²SCAN+rVV10 is typically 20 to 30% too narrow, by our tests.", "With spin–orbit coupling a gap in r²SCAN+rVV10 is usually too narrow, so it needn't be nearer the real one than the gap without."], "caution": "Some of these results are doubtful; see the notes after them.", "structure": {"cell": {"a": 8.283, "b": 15.058, "c": 7.042}, "sites": [["K", "4a", 0, 0, 0.25], ["K", "8j", 0.19, 0.3267, 0], ["Li", "4b", 0.5, 0, 0.25], ["Te", "8j", 0.2051, 0.6044, 0]], "relaxed_in": "r²SCAN+rVV10", "starting_structure": "a calculated one from the Alexandria database"}, "values": {"filled_shells": {"K 3p": {"electrons_per_atom": 6.0, "centre_eV": -13.75, "lower_mark_eV": -13.9, "upper_mark_eV": -13.7}, "Te 5s": {"electrons_per_atom": 1.8, "centre_eV": -9.1, "lower_mark_eV": -9.2, "upper_mark_eV": -9.0}, "Te 5p": {"electrons_per_atom": 5.4, "centre_eV": -0.66, "lower_mark_eV": -1.4, "upper_mark_eV": -0.1}}, "shares_within_0.3_eV_of_the_valence_band_top_percent": {"Te 5p": 96, "the rest": 4}, "shares_within_0.3_eV_of_the_conduction_band_bottom_percent": {"Te 5s": 21, "Te 5p": 7, "the rest": 73}, "shares_of_the_highest_filled_state_percent": {"Te 5p": 97, "the rest": 3}, "shares_of_the_lowest_empty_state_percent": {"Te 5s": 23, "Te 5p": 2, "the rest": 75}}, "ground_state": {"method": "r²SCAN+rVV10", "program": "our DFT code", "energy_above_hull_meV_per_atom": 54, "magnetic_order": "none"}, "notes_on_the_results": {"notes": ["The highest energy at which K 3p holds most of the states is −13.60 eV, and the next band begins 4.20 eV above that.", "The rest of the states lies in shells that aren't named, such as most elements' outer s, or in no orbital, as between the atoms. At the conduction-band bottom it is so large that the named shells are a poor description. Most metals' empty p shells aren't projected on, so their neighbours' counts and shares take in part of that weight."]}, "run_times": {"this_property": ["Our DFT code, r²SCAN+rVV10 single point with density of states (12 atoms, 4×4×4 k-mesh, 9×9×9 k-mesh for the density of states): 46 s on 16 vCPUs (Intel Xeon)."]}}